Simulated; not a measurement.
{"formula": "Au8Al2Bi", "space_group": "C2/m", "property": "orbital make-up of the electronic states", "method": {"name": "r²SCAN, with Löwdin's projections of the states", "program": "our DFT code", "known_error": "In our tests on 61 crystals, our DFT code and VASP agreed within 0.05 eV on a centre and 1 point on a share nine times in ten, but another choice of orbitals often changes a share by 10 to 60% of itself, and typically moves a centre by 0.1 eV, or by 0.3 for an early metal's d and 0.7 for a metal's p."}, "notes": ["Our DFT code projects the states on free atoms' orbitals, made orthogonal by Löwdin's method, and our own script averages over energy, so counts and shares are approximate.", "A shell's centre is the mean energy of the middle 80% of its filled states, over all its element's atoms, and its marks are the means around their 10% and 90% points. Its count includes its share of the bonds, so a formally empty shell has one too.", "Energies are from the Fermi level, and states are counted down to −12 eV, or −17 for Al 3p, Bi 6s and Bi 6p. A shell may have gaps between its marks, so its centre is a mean and needn't be a level. Weight in a distant band can pull a mark far out, and the centre too.", "Densities of states are of both spins, and are converged to about 5%, except beside narrow peaks and in dips. Those at the Fermi level are averaged over about 0.1 eV, so beside a steep edge they take in its tail.", "These states are calculated without spin–orbit coupling, which would split Au 5d and Bi 6p."], "caution": "Some of these results are doubtful; see the notes after them.", "structure": {"cell": {"a": 16.79, "b": 3.769, "c": 6.734, "beta": 107.44}, "sites": [["Au", "4i", 0.0987, 0, 0.455], ["Au", "4i", 0.18, 0, 0.9393], ["Au", "4i", 0.3229, 0, 0.7347], ["Au", "4i", 0.4468, 0, 0.286], ["Al", "4i", 0.2923, 0, 0.3297], ["Bi", "2a", 0, 0, 0]], "relaxed_in": "r²SCAN", "starting_structure": "a calculated one from the Alexandria database"}, "values": {"filled_shells": {"Au 5d": {"electrons_per_atom": 9.7, "centre_eV": -4.96, "lower_mark_eV": -6.7, "upper_mark_eV": -3.2}, "Al 3p": {"electrons_per_atom": 2.4, "centre_eV": -4.78, "lower_mark_eV": -8.0, "upper_mark_eV": -0.8}, "Bi 6s": {"electrons_per_atom": 2.0, "centre_eV": -11.13, "lower_mark_eV": -12.4, "upper_mark_eV": -3.9}, "Bi 6p": {"electrons_per_atom": 3.3, "centre_eV": -3.65, "lower_mark_eV": -6.9, "upper_mark_eV": -0.6}}, "states_at_the_fermi_level_per_eV_per_atom": 0.27, "mean_states_per_eV_per_atom_in_ranges_from_the_fermi_level": {"−1.5 to 0 eV": 0.29, "−0.3 to 0 eV": 0.25, "0 to 0.3 eV": 0.27, "0 to 1.5 eV": 0.31}, "shares_at_the_fermi_level_percent": {"Au 5d": 19, "Al 3p": 19, "Bi 6p": 18, "Bi 6s": 1, "the rest": 42}, "states_at_the_fermi_level_per_eV_per_atom_of_its_element": {"Au 5d": 0.071, "Al 3p": 0.28, "Bi 6s": 0.023, "Bi 6p": 0.53}}, "ground_state": {"method": "r²SCAN", "program": "our DFT code", "energy_above_hull_meV_per_atom": 52, "magnetic_order": "none"}, "notes_on_the_results": {"notes": ["Within 1.5 eV of the Fermi level the density of states, per eV and atom and averaged over about 0.1 eV, is highest (0.38) at −1.15 eV. Within 1.5 eV of the Fermi level it is lowest (0.25) at −0.15 eV.", "The rest of the states lies in shells that aren't named, such as most elements' outer s, or in no orbital, as between the atoms. At the Fermi level it is so large that the named shells are a poor description. Most metals' empty p shells aren't projected on, so their neighbours' counts and shares take in part of that weight."]}, "run_times": {"this_property": ["Our DFT code, r²SCAN single point with density of states (11 atoms, 600 k-points, 3,240-point k-mesh for the density of states): 89 s on 16 vCPUs (AMD EPYC)."]}}